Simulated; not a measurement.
{"formula": "Sc2Ti2GeSi", "space_group": "P4mm", "property": "electron–phonon coupling and superconductivity", "method": {"name": "An attempt at harmonic phonons and their coupling to the electrons by linear response in r²SCAN, without spin–orbit coupling, and then at the isotropic Eliashberg equations, with an assumed μ* of 0.13, the conventional value (arXiv:cond-mat/9604124), which we take at the phonons' root mean square energy", "program": "dft", "known_error": "In our tests on 39 superconductors it gave 0.3 to 5.5 times the measured transition temperature, and typically 1.3 times, on 20 its λ was typically 1.5 times the value inferred from experiment, and a few metals that hardly superconduct, or don't, got transitions of up to 12 K."}, "notes": ["The remaining notes are on the crystal's structure and ground state.", "r²SCAN can give a metal moments that are too large, or that the real one lacks, and can choose the wrong order."], "caution": "Some of these results are doubtful; see the notes after them.", "structure": {"cell": {"a": 3.895, "c": 7.277}, "sites": [["Sc", "1a", 0, 0, 0], ["Sc", "1b", 0.5, 0.5, 0.3059], ["Ti", "2c", 0.5, 0, 0.6576], ["Ge", "1a", 0, 0, 0.3937], ["Si", "1b", 0.5, 0.5, 0.9122]], "relaxed_in": "r²SCAN", "starting_structure": "a calculated one from the Open Quantum Materials Database"}, "values": {"electron_phonon_coupling_lambda": null, "superconducting_temperature_K": null}, "ground_state": {"method": "r²SCAN", "program": "dft", "energy_above_hull_meV_per_atom": 0, "magnetic_order": "antiferromagnetic"}, "notes_on_the_results": {"notes": ["No value is given. The ground state has moments, which a run in PBEsol didn't keep, and this calculation is of the crystal without them.", "The run's numbers follow all the same. They may be far off.", "The DFT code relaxed the crystal again in r²SCAN, where its volume is 0.5% smaller. Linear response gave its harmonic phonons and their coupling to the electrons, on a mesh that stands for a supercell 12 Å wide. The electrons' smearing of 0.4 eV, with which the phonons were calculated, can hide a weak charge-density wave. For the sums over the Fermi surface, the phonons and their coupling were interpolated onto a much denser mesh.", "Coupling: λ = 0.26, with 0.58 states per eV per atom at r²SCAN's Fermi level. The phonons that couple have a logarithmic mean of 23.2 meV and a root mean square of 26.4 meV, so λ⟨ω²⟩ = 181 meV². That product goes inversely as the mass of the atoms that move, so it weighs light atoms most, and compares the strength of scattering only between crystals of like masses. The highest phonon is 41.6 meV.", "Phonons under 25.2 meV give half of λ. By wavevector, the 41% of the zone that couples most strongly gives half. The three lowest of the 18 branches give 26%. By the atoms that move, Sc gives 0.08, Ti gives 0.10, Ge gives 0.05 and Si gives 0.04.", "Transition: the isotropic Eliashberg equations give none down to 0.1 K with an assumed repulsion of μ* = 0.13, or even 0.10.", "The coupling makes the electrons 1 + λ = 1.26 times as heavy, and with that their heat capacity over the temperature is γ = 10.27 mJ/(mol K²) per formula unit. The bands alone give a plasma energy of E = 2.5 eV and a Fermi speed of v = 0.28 × 10⁶ m/s, in the mean over directions. With no isotropic transition, no gap, penetration depth or coherence length is given.", "With an eighth of the points on the mesh for the Fermi surface, λ comes out within 1%. The full mesh's density of states is within 3% of the converged one. The phonons' own mesh wasn't refined. At q = (0.5, 0, 0), q = (0.5, 0, 0.5), q = (0.5, 0.5, 0) and q = (0.5, 0.5, 0.5) in the reciprocal axes of the cell that is given, where a distortion would double the primitive cell, the phonons are merely interpolated, so an instability there could be missed."]}, "run_times": {"this_property": ["r²SCAN single point, 2 runs (6 atoms): 6 s (72 k-points) and 19 s (810 k-points) on 4 vCPUs (Intel Xeon).", "r²SCAN relaxation (6 atoms, 384 k-points, 5 steps): 20 s on 4 vCPUs (Intel Xeon).", "r²SCAN DFPT electron–phonon coupling with its ground state, Boltzmann resistivity and Eliashberg equations (6 atoms, 486 k-points, 18-point q-mesh, 9,216-point fine k- and q-mesh): 7.2 min on 60 vCPUs (Intel Xeon).", "Together these used 7.2 vCPU-hours."]}}